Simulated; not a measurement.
{"formula": "Cu2MnO4", "space_group": "Fddd", "property": "band gap", "method": {"name": "HSE06, without phonons or spin–orbit coupling", "program": "dft", "known_error": "In our tests HSE06 and r²SCAN disagreed on which magnets are half-metals, as on Co₂MnSi and Co₂FeSi, and we have no test of one spin's gap against measurement."}, "notes": ["HSE06 exaggerates a metal's splitting of the spins, and can make a half-metal of one that really has no such gap, or no moments.", "The calculation keeps the crystal's symmetry, so it could miss a gap that needs orbitals or charges to order, or atoms to pair.", "The remaining notes are on the crystal's structure and ground state.", "r²SCAN binds monovalent Cu in oxides too weakly against divalent Cu and the metal, by about 0.1 eV for each Cu atom in our test against measurement. So it makes Cu₂O unstable against CuO and Cu, though the real one is stable.", "r²SCAN+U can choose the wrong magnetic order, or give one to a crystal that really has none."], "caution": "Some of these results are doubtful; see the notes after them.", "values": {"band_gap_eV": 0.0, "gap_of_one_spin_eV": 3.08, "sizes_of_the_largest_moments_within_atomic_spheres_μB": {"Mn": 3.37, "Cu": 0.49}}, "structure": {"origin_choice": 2, "cell": {"a": 6.223, "b": 8.951, "c": 11.272}, "sites": [["Cu", "16g", 0.125, 0.125, 0.5031], ["Mn", "8a", 0.125, 0.125, 0.125], ["O", "32h", 0.0835, 0.3312, 0.4953]], "relaxed_in": "r²SCAN+U (U = 1.7 eV on Mn)", "starting_structure": "a calculated one from the Open Quantum Materials Database"}, "ground_state": {"method": "r²SCAN+U", "program": "dft", "energy_above_hull_meV_per_atom": 165, "band_gap_eV": 0.0, "magnetic_order": "ferromagnetic", "kind_of_order_is_decided_in_this_method": false}, "notes_on_the_results": {"notes": ["It is a half-metal in HSE06: the minority spin has a gap of 3.08 eV, with the Fermi level about 1.3 eV above the gap's lower edge.", "HSE06's state is the lower of two that were found with the d or f orbitals filled differently, by 9 meV per atom.", "In r²SCAN+U it is a half-metal too.", "The remaining notes are on the crystal's structure and ground state.", "The magnetic order is undecided, since the lowest states are too close to rank with confidence.", "The crystal comes out as a metal with its U, which suits insulators: a U favours moments, and an order of charges or orbitals that would open a gap can be missed."]}, "run_times": {"this_property": ["HSE06 single point with band energies, 2 runs (14 atoms, 5×5×5 k-mesh, bands at 10 k-points, spin-polarised): 60 to 95 s each on 16 vCPUs (AMD EPYC).", "PBEsol+U single point, 2 runs (14 atoms, 3×3×3 k-mesh, spin-polarised): 8 to 10 s each on 4 vCPUs (AMD EPYC).", "PBEsol+U search for the lowest filling of the orbitals (14 atoms, 3×3×3 k-mesh, spin-polarised, light settings): 2.2 min on 4 vCPUs (AMD EPYC).", "Together these used 51 vCPU-minutes."]}}